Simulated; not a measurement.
{"formula": "CaMg6In4", "space_group": "P-6m2", "property": "plasma frequency and Fermi velocity", "method": {"name": "r²SCAN", "program": "The DFT code and BoltzTraP2 26.3.1", "known_error": "In our tests on 28 metals, its plasma frequencies missed the measured ones by 13% in the median and were mostly too high, most of all in the magnets Fe and FeSn, at 1.7 and 2.6 times the measured."}, "notes": ["BoltzTraP2 interpolated the bands from 1092 irreducible k-points. The sums over the Fermi surface are at 300 K, without spin–orbit coupling. The plasma frequency is Drude's, unscreened. All electrons are taken to have one mean free path λ, which isn't calculated. Correlations that make electrons heavier are left out."], "structure": {"cell": {"a": 8.323, "c": 4.57}, "sites": [["Ca", "1a", 0, 0, 0], ["Mg", "3j", 0.5334, 0.4666, 0], ["Mg", "3k", 0.2064, 0.7936, 0.5], ["In", "1c", "1/3", "2/3", 0], ["In", "3k", 0.8044, 0.1956, 0.5]], "relaxed_in": "r²SCAN", "starting_structure": "a calculated one from the Alexandria database"}, "values": {"plasma_frequency_eV": 4.31, "rms_fermi_velocity_1e5_m_per_s": 7.57, "resistivity_times_mean_free_path_1e-16_ohm_m2": 20.9, "lowest_plasma_frequency_eV": 4.16, "highest_plasma_frequency_eV": 4.59, "resistivity_times_mean_free_path_along_best_axis_1e-16_ohm_m2": 17.9, "resistivity_times_mean_free_path_along_worst_axis_1e-16_ohm_m2": 22.8}, "ground_state": {"method": "r²SCAN", "program": "dft", "energy_above_hull_meV_per_atom": 54, "magnetic_order": "none"}, "notes_on_the_results": {"notes": ["The plasma frequency is 4.16 eV in the ab plane and 4.59 along c, with a root mean square of 4.31. On their own k-mesh, these sums have 0.31 states per eV and atom at the Fermi level.", "The resistivity times λ is 22.8 × 10⁻¹⁶ Ω m² in the ab plane and 17.9 along c, with a harmonic mean of 20.9."]}, "run_times": {"this_property": ["r²SCAN single point with band energies (11 atoms, 225 k-points, bands at 42 k-points): 29 s on 4 vCPUs (AMD EPYC).", "r²SCAN single point with band energies, 8 runs (11 atoms, 225 k-points): from 13 s (bands at 80 k-points) to 48 s (bands at 1,092 k-points) on 16 vCPUs (AMD EPYC), summing to 3.4 min.", "BoltzTraP2, band interpolation and Boltzmann transport, 5 runs (11 atoms, 7 bands): from 7 s (42 irreducible k-points) to 23 s (1,092 irreducible k-points) on 4 vCPUs (AMD EPYC), summing to 67 s.", "Together these used 60 vCPU-minutes."]}}